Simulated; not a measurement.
{"formula": "KAu3Sn3", "space_group": "Pmmn", "property": "plasma frequency and Fermi velocity", "method": {"name": "r²SCAN", "program": "The DFT code and BoltzTraP2 26.3.1", "known_error": "In our tests on 28 metals, its plasma frequencies missed the measured ones by 13% in the median and were mostly too high, most of all in the magnets Fe and FeSn, at 1.7 and 2.6 times the measured."}, "notes": ["BoltzTraP2 interpolated the bands from 720 irreducible k-points. The sums over the Fermi surface are at 300 K, without spin–orbit coupling. The plasma frequency is Drude's, unscreened. All electrons are taken to have one mean free path λ, which isn't calculated. Correlations that make electrons heavier are left out."], "values": {"plasma_frequency_eV": 4.21, "rms_fermi_velocity_1e5_m_per_s": 7.07, "resistivity_times_mean_free_path_1e-16_ohm_m2": 21.0, "lowest_plasma_frequency_eV": 3.7, "highest_plasma_frequency_eV": 4.71, "resistivity_times_mean_free_path_along_best_axis_1e-16_ohm_m2": 18.0, "resistivity_times_mean_free_path_along_worst_axis_1e-16_ohm_m2": 27.7}, "structure": {"origin_choice": 2, "cell": {"a": 4.67, "b": 7.756, "c": 9.405}, "sites": [["K", "2a", 0.25, 0.25, 0.2359], ["Au", "2b", 0.25, 0.75, 0.4258], ["Au", "4e", 0.25, 0.0361, 0.9157], ["Sn", "2b", 0.25, 0.75, 0.1112], ["Sn", "4e", 0.25, 0.0464, 0.6213]], "relaxed_in": "r²SCAN", "starting_structure": "a measured one from the Crystallography Open Database"}, "ground_state": {"method": "r²SCAN", "program": "dft", "energy_above_hull_meV_per_atom": 0, "magnetic_order": "none"}, "notes_on_the_results": {"notes": ["The plasma frequency is 4.71 eV along a, 4.17 along c and 3.70 along b, with a root mean square of 4.21. On their own k-mesh, these sums have 0.33 states per eV and atom at the Fermi level.", "The resistivity times λ is 18.0 × 10⁻¹⁶ Ω m² along a, 19.4 along c and 27.7 along b, with a harmonic mean of 21.0."]}, "run_times": {"this_property": ["r²SCAN single point with band energies, 7 runs (14 atoms, 144 k-points): from 14 s (bands at 52 k-points) to 51 s (bands at 720 k-points) on 16 vCPUs (AMD EPYC), summing to 3.4 min.", "BoltzTraP2, band interpolation and Boltzmann transport, 4 runs (14 atoms): from 5 s (6 bands, 52 irreducible k-points) to 8 s (8 bands, 117 irreducible k-points) on 4 vCPUs (Intel Xeon), summing to 27 s.", "Together these used 57 vCPU-minutes."]}}